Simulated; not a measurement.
{"formula": "K2Pu2Cl7", "space_group": "Cmmm", "property": "magnetic ordering temperature, exchange couplings and magnons", "method": {"name": "r²SCAN linear response, with a classical Monte Carlo", "program": "The DFT code and UppASD 6.0.2", "known_error": "Our tests had too few crystals with such spins to give its error, but a weak ferromagnet's temperature can be over ten times too high."}, "notes": ["These values belong to the calculated collinear order, which may well not be the real one, and another order would have others.", "The spins are turned slightly, with all the electrons free to relax, and the energy is mapped on E = −Σ J e·e over pairs of unit vectors, so a positive J favours parallel spins.", "The response is on a k-mesh of 343 points, with 122 empty bands and a smearing of 0.1 eV.", "The response leaves out the U with which the crystal was relaxed.", "The Curie–Weiss temperature is much rougher than an ordering temperature, and can have the wrong sign where couplings compete.", "The remaining notes are on the crystal's structure and ground state.", "In our tests, r²SCAN+U put plutonium's dihalides, Pu₂Cl₅ and Pu₂Br₅ 40 to 110 meV per atom below mixtures of the metal and the trihalide. That is doubtful, since a study of the phase diagram of Pu and PuCl₃ found no lower chloride (Los Alamos report LADC-5728).", "The ground state's moments on plutonium are the spins alone, without the orbital moments that spin–orbit coupling brings. The real moments on plutonium, and their order, may be quite different, and in many such metals they vanish.", "r²SCAN+U can choose the wrong magnetic order, or give one to a crystal that really has none."], "caution": "Some of these results are doubtful; see the notes after them.", "values": {"curie_temperature_K": null}, "structure": {"cell": {"a": 9.091, "b": 10.419, "c": 7.276}, "sites": [["K", "4g", 0.2555, 0, 0], ["Pu", "4j", 0, 0.2219, 0.5], ["Cl", "2c", 0.5, 0, 0.5], ["Cl", "4k", 0, 0, 0.2693], ["Cl", "8m", 0.25, 0.25, 0.2579]], "relaxed_in": "r²SCAN+U (U = 1 eV on Pu)", "starting_structure": "a calculated one from the Alexandria database"}, "ground_state": {"method": "r²SCAN+U", "program": "dft", "energy_above_hull_meV_per_atom": 15, "magnetic_order": "ferromagnetic", "kind_of_order_is_decided_in_this_method": false}, "notes_on_the_results": {"notes": ["Because of the f moments of Pu, none of the figures below is given as a value.", "An oxide or a halide without a gap is often a false metal, whose couplings can be far from the real crystal's.", "In this calculation it is a metal. Its spins are Pu 5.50 μB, with what they induce around them. Spin–orbit coupling is left out, and the functional describes the f moments of Pu badly, so what follows may be far from the truth.", "The chief couplings in meV, each with the first atom's number of such neighbours: Pu–Pu +4.85 (2 at 4.58 Å), +1.47 (1 at 4.62 Å), +4.33 (1 at 5.80 Å), +0.01 (2 at 7.28 Å).", "All of one atom's couplings add up to: Pu +15.9 meV. The model fades them out between 7 and 14 Å, and each sum is of the faded ones, though the chief couplings are given whole.", "In the model this order is stable against every small turn, so no spiral, canting or other order lies lower.", "In a classical Monte Carlo (UppASD) it orders at 28 K, against 61 K in mean field. In one direction its order has next to no stiffness, since its layers or chains are hardly coupled or since couplings cancel, and a lone layer or chain of such spins never quite orders. So the Monte Carlo's figure is only an estimate: the temperature at which the order spreads across the finite sample that was simulated, or across one of its layers. Whether and where the real crystal orders would depend on its anisotropy and on quantum fluctuations, which are left out. The Curie–Weiss temperature is +61 K.", "Magnons, by UppASD's linear spin-wave theory without anisotropy: their band is 11 meV wide, and the stiffness D of ħω = Dq² is 7.6 meV Å², the geometric mean of three principal values that run from 0.41 to 39. That is an exchange stiffness A of 0.10 pJ/m. The higher magnons would be broadened by the electrons' spin flips.", "The remaining notes are on the crystal's structure and ground state.", "The lowest calculated mixture of competing phases rests on the fitted energy of Pu, with which that metal's compounds can be off by 1 eV for each of its atoms. Alloys and other metal-rich compounds of Pu are left out in r²SCAN+U, and one of them might lower the mixture.", "The magnetic order is undecided, since the lowest states are too close to rank with confidence.", "The crystal comes out as a metal with its U, which suits insulators: a U favours moments, and an order of charges or orbitals that would open a gap can be missed."]}, "run_times": {"this_property": ["r²SCAN single point (11 atoms, 48 k-points, spin-polarised, light settings): 44 s on 4 vCPUs (Intel Xeon).", "r²SCAN single point with exchange couplings (11 atoms, 7×7×7 k-mesh, spin-polarised): 21 min on 32 vCPUs (Intel Xeon).", "UppASD, classical Heisenberg Monte Carlo temperature scan with the model's ground state and spin waves (2 spins and 68 couplings per cell, supercells of some thousands of spins): 27 s on 16 vCPUs (AMD EPYC).", "Together these used 11 vCPU-hours."]}}